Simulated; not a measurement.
{"formula": "Mg2HfSnO6", "space_group": "R3", "property": "spin–orbit splittings at the band edges", "method": {"name": "r²SCAN with spin–orbit coupling", "program": "dft", "known_error": "In our tests on 11 semiconductors with no atom heavier than tellurium, r²SCAN's split-off energies were typically 5% under the measured ones (in Carrier and Wei, arXiv:cond-mat/0403409), while its gaps are usually too narrow, and its spin splittings have had only one test against measurement (Sakano et al., arXiv:1205.3005)."}, "notes": ["The bands, and so the gap, were made self-consistent with spin–orbit coupling, with no atom moved.", "Coordinates of k are in the reciprocal axes of the conventional cell.", "The remaining notes are on the crystal's structure and ground state.", "The gap in r²SCAN is typically 20 to 30% too narrow, by our tests."], "values": {"r²SCAN_gap_without_the_coupling_eV": 4.67, "r²SCAN_gap_with_the_coupling_eV": 4.67, "valence_top_at": "near k = (0.33, 0.19, 0.24)", "conduction_bottom_at": "Γ", "valence_spin_splitting_meV": 29, "conduction_spin_splitting_meV": 0, "conduction_spin_splitting_coefficient_α_eV_Å": "under 0.05"}, "structure": {"cell": {"a": 5.249, "c": 14.147}, "sites": [["Mg", "3a", 0, 0, 0], ["Mg", "3a", 0, 0, 0.4973], ["Hf", "3a", 0, 0, 0.2094], ["Sn", "3a", 0, 0, 0.707], ["O", "9b", 0.0354, 0.6727, 0.2735], ["O", "9b", 0.0352, 0.3607, 0.7728]], "relaxed_in": "r²SCAN", "starting_structure": "a calculated one from the Alexandria database"}, "ground_state": {"method": "r²SCAN", "program": "dft", "energy_above_hull_meV_per_atom": 26, "magnetic_order": "none"}, "notes_on_the_results": {"notes": ["Without the coupling, neither edge is a threefold level that lies clear of the other bands, so no split-off energy is given.", "Spins at the valence edge: the band's two branches lie 29 meV apart. The edge is a valley away from the k-points at which time reversal makes them meet, so it has no linear coefficient. Of such points the band comes nearest to the edge at the zone-boundary point k = (0, 0, 1.5), 14 meV lower, near which its branches part by 2αk, with α of 0.19 eV Å along [0 0 1] and next to nothing across it.", "Spins at the conduction edge: the band's two branches lie within 1 meV of each other. Near Γ they have no splitting that is linear in k, or one with a coefficient under 0.05 eV Å. The fit gives about 0.017, which is too small to be resolved here."]}, "run_times": {"this_property": ["r²SCAN+SOC single point with band energies (10 atoms, 98 k-points, with a search for the band edges over many further k-points): 15 s on 16 vCPUs (AMD EPYC)."]}}